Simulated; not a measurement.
{"formula": "Sr3LaTi4O12", "space_group": "Amm2", "property": "magnetic moments under pressure", "method": {"name": "r²SCAN+U (U = 1.4 eV on Ti), from cells of slightly less and more volume with the shape and atoms relaxed, at 0 K", "program": "dft", "known_error": "In our tests of r²SCAN on three strongly magnetic metals, the net moment's fall with pressure was within 12% of the measured one in two of them, but three times too small in YFe₂, and in 29 crystals whose d ln m/d ln V was 1 or more, another meta-GGA found no magnetic order in half, and typically differed by a factor of two in the rest."}, "notes": ["The remaining notes are on the crystal's structure and ground state.", "r²SCAN+U can choose the wrong magnetic order, or give one to a crystal that really has none."], "caution": "Some of these results are doubtful; see the notes after them.", "structure": {"cell": {"a": 7.807, "b": 7.811, "c": 7.887}, "sites": [["Sr", "2a", 0, 0, 0], ["Sr", "2a", 0, 0, 0.4979], ["Sr", "2b", 0.5, 0, 0.5031], ["La", "2b", 0.5, 0, 0.006], ["Ti", "8f", 0.2486, 0.2496, 0.2515], ["O", "4c", 0.2224, 0, 0.2459], ["O", "4c", 0.287, 0, 0.761], ["O", "4d", 0, 0.2195, 0.7506], ["O", "4e", 0.5, 0.2155, 0.2471], ["O", "8f", 0.2548, 0.2482, 0.5012]], "relaxed_in": "r²SCAN+U (U = 1.4 eV on Ti)", "starting_structure": "a guess, made by putting other elements into another crystal's structure, and relaxing or resizing it with learned potentials"}, "values": {"log_moment_slope_with_log_volume": 0.66, "hydrostatic_bulk_modulus_GPa": 188}, "ground_state": {"method": "r²SCAN+U", "program": "dft", "energy_above_hull_meV_per_atom": 0, "magnetic_order": "ferromagnetic"}, "notes_on_the_results": {"notes": ["With 2% less and more volume (steps of 0.02 in ln V), and the shape and atoms relaxed, in the same magnetic order, the pressure changes by +3.93 and −3.61 GPa, which is a bulk modulus of 188 GPa. Each 1% of volume changes a by 0.35%, b by 0.36% and c by 0.29%.", "The integral of the spin density's size, which is 0.07 μB per atom, changes by −1.37% when squeezed and by +1.29% when stretched, so d ln m/d ln V is 0.66. The net moment changes by −0.002 and +0.001 μB per formula unit.", "Its elastic constants didn't settle whether the structure is mechanically stable, and these results are for it with its symmetry kept.", "The remaining notes are on the crystal's structure and ground state.", "The crystal's relaxation began in space group Pm with 20 atoms in the primitive cell, and ended within 0.03 Å of the higher symmetry of space group Amm2.", "The ground state's Fermi level lies about 0.5 eV above a gap of about 2.6 eV, with 1 electron between them for every 20 atoms.", "The crystal comes out as a metal with its U, which suits insulators: a U favours moments, and an order of charges or orbitals that would open a gap can be missed."]}, "run_times": {"this_property": ["r²SCAN+U relaxation in a fixed cell, 9 runs (20 atoms, 392 k-points, spin-polarised): from 2.0 min (2 steps) to 6.4 min (4 steps) on 16 vCPUs (Intel Xeon), summing to 42 min."]}}